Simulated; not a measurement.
{"formula": "RbMgRhF6", "space_group": "Imma", "property": "phonon spectrum", "method": {"name": "harmonic phonons by finite displacements in r²SCAN", "program": "Our DFT code for the forces and phonopy 4.13 for the interpolation, with our own scripts for the force constants and sums", "known_error": "In our tests of r²SCAN, 11 of 136 crystals with a measured structure had an imaginary mode, and in 7 crystals whose lowest mode was at 20i to 73i cm⁻¹, VASP's lay within 9 cm⁻¹ of it."}, "notes": ["The force constants are from frozen waves at 5 distinct wavevectors, on a superlattice that is at least 14 Å across.", "The LO–TO splitting is from Born charges and ε∞ found by perturbation theory in our DFT code with r²SCAN.", "The optical frequencies at Γ are without the shift of the longitudinal modes.", "The zone's boundary is listed only where a wave doubles the cell.", "The dispersion's lines are in the reciprocal axes of the conventional cell, and run from Γ up to the wave that doubles the primitive cell. A point with * is interpolated, which is least sure for the lowest branches, and can make a real mode imaginary. At ζ = 0 the longitudinal modes have their shift for that direction.", "A negative frequency is an imaginary one.", "Wavevectors q are in the reciprocal axes of the conventional cell.", "The remaining notes are on the crystal's structure and ground state.", "In our tests on compounds of Rh, Ir, Pd, Pt or Au with oxygen or a halogen, the gap in r²SCAN was typically 30 to 50% narrower than HSE06's, which may itself be too wide."], "caution": "Some of these results are doubtful; see the notes after them.", "values": {"has_imaginary_modes": true, "most_imaginary_frequency_cm-1": -21, "most_imaginary_at": "q = (0, 0, 1)", "highest_frequency_cm-1": 635, "optical_frequencies_at_gamma_cm-1": [29, 37, 40, 45, 47, 57, 88, 95, 99, 109, 127, 142, 165, 166, 167, 184, 190, 190, 204, 213, 219, 224, 231, 245, 248, 250, 258, 264, 268, 275, 306, 306, 336, 378, 400, 418, 419, 464, 466, 486, 526, 534, 546, 550, 551, 558, 559, 574, 575, 583, 589], "highest_longitudinal_frequency_at_gamma_cm-1": 629, "frequencies_at_zone_boundary_cm-1": {"q = (0, 0, 1)": [-21, 22, 33, 34, 44, 51, 52, 57, 90, 91, 117, 122, 124, 126, 131, 131, 140, 149, 168, 174, 177, 197, 206, 235, 236, 238, 239, 253, 264, 275, 286, 288, 316, 334, 335, 353, 354, 366, 381, 390, 464, 466, 502, 525, 530, 536, 550, 554, 565, 584, 589, 599, 600, 610], "q = (1/2, 1/2, 0)": [13, 13, 29, 29, 48, 48, 56, 56, 85, 85, 119, 119, 134, 134, 141, 141, 148, 148, 169, 169, 179, 179, 227, 227, 241, 241, 253, 253, 260, 260, 289, 289, 315, 315, 328, 328, 376, 376, 400, 400, 425, 425, 529, 529, 537, 537, 553, 553, 562, 562, 589, 589, 612, 612], "q = (0, 1/2, 1/2)": [21, 31, 35, 40, 50, 55, 65, 67, 77, 86, 89, 101, 110, 127, 128, 147, 154, 158, 178, 181, 184, 204, 206, 230, 242, 243, 249, 259, 262, 264, 292, 300, 313, 319, 320, 336, 336, 376, 382, 411, 417, 463, 527, 534, 534, 541, 550, 552, 559, 562, 579, 582, 600, 635], "q = (1/2, 0, 1/2)": [29, 33, 38, 42, 50, 57, 62, 67, 83, 86, 86, 108, 112, 116, 128, 135, 159, 168, 186, 188, 197, 197, 203, 226, 229, 233, 234, 241, 252, 256, 263, 287, 296, 308, 344, 360, 373, 384, 407, 419, 431, 464, 493, 528, 536, 542, 552, 556, 564, 582, 588, 589, 589, 599]}, "dispersion_cm-1": {"(ζ, 0, 0)": {"ζ = 0": [0, 0, 0, 37, 40, 45, 47, 57, 59, 88, 95, 99, 109, 127, 142, 165, 166, 167, 184, 191, 196, 204, 213, 219, 224, 232, 245, 248, 250, 258, 263, 268, 275, 306, 306, 336, 378, 418, 419, 430, 464, 466, 486, 526, 534, 546, 551, 555, 559, 574, 575, 583, 589, 601], "ζ = 1/2*": [28, 35, 36, 44, 51, 53, 64, 66, 69, 80, 92, 109, 111, 124, 132, 145, 160, 166, 167, 183, 195, 198, 206, 224, 231, 235, 238, 243, 245, 267, 276, 290, 299, 303, 308, 374, 379, 395, 402, 409, 437, 465, 490, 531, 536, 541, 553, 554, 562, 586, 588, 589, 589, 597], "ζ = 1": [-21, 22, 33, 34, 44, 51, 52, 57, 90, 91, 117, 122, 124, 126, 131, 131, 140, 149, 168, 174, 177, 197, 206, 235, 236, 238, 239, 253, 264, 275, 286, 288, 316, 334, 335, 353, 354, 366, 381, 390, 464, 466, 502, 525, 530, 536, 550, 554, 565, 584, 589, 599, 600, 610]}, "(0, ζ, 0)": {"ζ = 0": [0, 0, 0, 29, 37, 40, 45, 57, 73, 88, 95, 99, 109, 127, 142, 165, 166, 167, 184, 190, 191, 204, 213, 219, 224, 231, 245, 248, 256, 258, 263, 275, 277, 306, 306, 336, 378, 400, 418, 419, 464, 466, 486, 526, 546, 550, 551, 558, 559, 574, 575, 582, 583, 629], "ζ = 1/2*": [19, 31, 41, 47, 48, 53, 61, 63, 75, 83, 88, 89, 121, 135, 142, 144, 153, 156, 168, 176, 182, 203, 207, 233, 246, 246, 252, 256, 266, 268, 288, 300, 309, 311, 331, 332, 337, 376, 385, 404, 420, 462, 526, 534, 541, 541, 545, 550, 555, 564, 578, 587, 611, 625], "ζ = 1": [-21, 22, 33, 34, 44, 51, 52, 57, 90, 91, 117, 122, 124, 126, 131, 131, 140, 149, 168, 174, 177, 197, 206, 235, 236, 238, 239, 253, 264, 275, 286, 288, 316, 334, 335, 353, 354, 366, 381, 390, 464, 466, 502, 525, 530, 536, 550, 554, 565, 584, 589, 599, 600, 610]}, "(0, 0, ζ)": {"ζ = 0": [0, 0, 0, 29, 40, 45, 47, 57, 59, 88, 95, 99, 109, 127, 145, 165, 166, 167, 184, 190, 191, 204, 219, 219, 224, 231, 245, 249, 250, 258, 263, 268, 275, 306, 315, 336, 400, 402, 418, 419, 466, 466, 499, 526, 534, 546, 550, 558, 559, 574, 575, 583, 589, 613], "ζ = 1/2*": [23, 32, 42, 44, 45, 50, 55, 56, 73, 73, 87, 105, 128, 130, 135, 142, 152, 161, 165, 181, 198, 203, 206, 230, 232, 233, 245, 251, 256, 260, 281, 292, 300, 303, 315, 335, 391, 394, 397, 399, 466, 467, 500, 530, 531, 535, 550, 556, 563, 579, 586, 592, 594, 611], "ζ = 1": [-21, 22, 33, 34, 44, 51, 52, 57, 90, 91, 117, 122, 124, 126, 131, 131, 140, 149, 168, 174, 177, 197, 206, 235, 236, 238, 239, 253, 264, 275, 286, 288, 316, 334, 335, 353, 354, 366, 381, 390, 464, 466, 502, 525, 530, 536, 550, 554, 565, 584, 589, 599, 600, 610]}}, "density_of_states": {"bin_width_cm-1": 40, "percent_of_modes": [6, 12, 6, 9, 7, 8, 10, 7, 3, 5, 4, 2, 1, 11, 8, 3], "percent_imaginary": "<0.1"}, "mean_frequency_cm-1": null, "zero_point_energy_meV_per_atom": null, "vibrational_entropy_J_per_K_mol_atoms": null, "isochoric_heat_capacity_J_per_K_mol_atoms": null}, "structure": {"cell": {"a": 7.206, "b": 7.247, "c": 10.395}, "sites": [["Rb", "4e", 0, 0.25, 0.6558], ["Mg", "4a", 0, 0, 0], ["Rh", "4c", 0.25, 0.25, 0.25], ["F", "4e", 0, 0.25, 0.3308], ["F", "4e", 0, 0.25, 0.9394], ["F", "16j", 0.1984, 0.0464, 0.1293]], "relaxed_in": "r²SCAN", "starting_structure": "a calculated one from the Alexandria database"}, "ground_state": {"method": "r²SCAN", "program": "our DFT code", "energy_above_hull_meV_per_atom": 0, "magnetic_order": "none"}, "notes_on_the_results": {"notes": ["There are imaginary modes at 1 of the 5 wavevectors that were calculated. The lowest calculated mode is 21i cm⁻¹ at the zone-boundary point q = (0, 0, 1). It has 87% of its kinetic energy on F. F moves furthest. So the crystal would probably distort at 0 K, unless zero-point motion prevents it. Heat can make such a structure stable, which harmonic phonons can't show.", "The sums over the modes don't count as values, since they need every mode to be real. With every imaginary mode taken as a real one of the same size, the sums over the zone give a mean frequency of 283 cm⁻¹, a zero-point energy of 52.5 meV per atom, and at 298 K an entropy of 27.1 and a heat capacity of 20.6 J/(K·mol of atoms). The lowest gap in the spectrum runs from 467 to 486 cm⁻¹."]}, "run_times": {"this_property": ["Our DFT code, r²SCAN single point (18 atoms, 128 k-points): 44 s on 4 vCPUs (Intel Xeon).", "Our DFT code, r²SCAN single point, 76 runs: from 9 s (18 atoms, 128 k-points) to 75 s (36 atoms, 64 k-points) on 16 vCPUs, summing to 40 min.", "Our DFT code, r²SCAN DFPT permittivity and Born charges with their ground state (18 atoms, 72 k-points, further k-points of its own for the field's response): 82 s on 16 vCPUs (Intel Xeon).", "phonopy, phonon spectrum and thermal properties from given force constants (18 atoms): 7 s on 4 vCPUs (AMD EPYC).", "phonopy, phonon density of states from given force constants (18 atoms): 4 s on 4 vCPUs (AMD EPYC).", "phonopy, phonon dispersion from given force constants (18 atoms): 2 s on 4 vCPUs (AMD EPYC).", "Together these used 11 vCPU-hours."]}}